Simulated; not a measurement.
{"formula": "BaYCuTe2Se", "space_group": "Cmcm", "property": "point defect", "of": {"defect": "Zr on Y's site"}, "method": {"name": "r²SCAN+rVV10 supercell at one k-point, searched from several starting structures in PBEsol, corrected for its size, and set against HSE06's band edges", "program": "VASP 6.6.1, with our DFT code for the band edges and the permittivity, and pydefect 0.10.1 for the correction"}, "notes": ["Charges from +1 to −1 were calculated, in a supercell of 48 atoms whose images lie 9.8 Å apart. There, at one mean-value k-point, away from Γ, VASP relaxed ten defect structures with PBEsol, and then, with r²SCAN+rVV10, the best at each charge that the defect held. A relaxation stops, often at its first step in the second functional, once it is predicted to gain under 4 meV more in the first or 8 meV in the second, and that gain is counted. One that runs out of steps may have up to 50 meV left. The size correction (after Kumagai and Oba) uses a static permittivity of 13.5 to 15.3 by axis.", "The remaining notes are on the crystal's structure and ground state.", "r²SCAN+rVV10 puts Cu's and Ag's filled d levels too high, so such a compound's gap is typically 0.6 to 1.1 eV too narrow, and can close.", "With spin–orbit coupling a gap in r²SCAN+rVV10 is usually too narrow, so it needn't be nearer the real one than the gap without."], "caution": "Some of these results are doubtful; see the notes after them.", "values": {"host_band_gap_eV": 1.27, "stable_charges": [1, 0], "further_charges_may_be_stable": true, "transition_levels": [{"charges": "+1/0", "above_valence_band_eV": 0.97, "below_conduction_band_eV": 0.3, "kind": "electron localised at the defect"}], "formation_energy_with_fermi_level_at_valence_band_top_eV": {"+1": -0.35, "0": 0.61, "-1": 2.44}, "formation_energy_with_fermi_level_in_mid_gap_eV": 0.28, "growth_for_these_energies": {"favours_the_defect": "most", "chemical_potentials_from_elements_at_0_K_eV": {"Zr": -2.67, "Y": -4.02}, "in_equilibrium_with": ["elemental Cu", "solid BaYCuTe₃ from the Materials Project", "solid BaZrSe₃ from the Materials Project"]}, "unpaired_electrons": {"+1": 0, "0": 1}, "capture_of_a_carrier": {"charge_before": 0, "captures": "hole", "zero_phonon_line_eV": 0.97, "relaxation_energy_eV": 0.16, "mean_phonon_energy_meV": null, "huang_rhys_factor": null, "classical_barrier_to_nonradiative_capture_eV": null, "emission_peak_if_radiative_eV": 0.81, "emission_width_at_300_K_eV": 0.21}}, "structure": {"cell": {"a": 4.327, "b": 14.663, "c": 10.849}, "sites": [["Ba", "4c", 0, 0.2693, 0.25], ["Y", "4a", 0, 0, 0], ["Cu", "4c", 0, 0.5293, 0.25], ["Te", "8f", 0, 0.3595, 0.5609], ["Se", "4c", 0, 0.9383, 0.25]], "relaxed_in": "r²SCAN+rVV10", "starting_structure": "a calculated one from the Open Quantum Materials Database"}, "ground_state": {"method": "r²SCAN+rVV10", "program": "our DFT code", "energy_above_hull_meV_per_atom": 0, "magnetic_order": "none"}, "notes_on_the_results": {"notes": ["Aligned by the mean electrostatic potential, HSE06's valence-band top lies 0.40 eV below r²SCAN+rVV10's, and its conduction-band bottom 0.06 eV above r²SCAN+rVV10's, whose gap is 0.80 eV with the supercell's settings. These values leave out spin–orbit coupling, which narrows the ground state's gap by 0.14 eV. Unless it is said below, a deep level stays put while those edges move, so its depth changes by that edge's shift.", "At the level (+1/0) the electron is localised on a single Zr (one with 2 Se and 4 Te neighbours). Its energy is taken from the orbital that it fills, in the distorted cell with that orbital empty, since r²SCAN would spread it out, and moves with the conduction-band bottom from r²SCAN to HSE06. It isn't known whether the defect can turn negative, since no starting structure put a second electron into the first one's distortion.", "At a charge of +1, it has 2 Se at 2.76 Å and 4 Te at 2.94 to 2.98 Å, where Y had 2 Se at 2.86 Å and 4 Te at 3.06 Å. At a charge of 0 the defect has the localised electron. 59% of its orbital is on one Zr, with 6% on one Y nearby. The Zr's 2 bonds to Se, of 2.76 Å, hardly change, and its 4 bonds to Te, of 2.94 to 2.98 Å, lengthen by between 0.01 and 0.04 Å.", "At a charge of 0 the defect can capture a hole from the valence-band top, which frees 0.97 eV. The atoms then move, by 1.5 amu^½ Å in mass-weighted distance, and give 0.16 eV to phonons, so the emission peaks at 0.81 eV. Of that relaxation, 0.09 eV is the correction for the cell's size, mostly for the ions' polarisation beyond it. The motion and its forces are only those within the cell. They relax too little within the cell for the phonons' energy to be told from noise, but by a classical estimate the band is 0.21 eV wide at half its height at 300 K. As it came, that energy is 17 meV, for a Huang–Rhys factor of 9.5, which is only for information. The two states' parabolas cross 1.0 eV up, which is the classical barrier to capture without light. Any error in HSE06's gap passes into these energies. With so little relaxation the barrier can't be told from noise either. In our tests in GaN, this method's emission peaks were 0.15 to 0.9 eV too low.", "Where Zr has a partly filled d or f shell, its levels are less sure, since r²SCAN misplaces such a shell. At a charge of −1 the extra electrons spread widely from each of the search's usual starting structures that settled in PBEsol, whose conduction band lies too low. So four distorted starting structures were relaxed again at a k-point where that band lies 0.52 eV higher. None gave a settled structure with those electrons localised in the gap. A DX centre isn't ruled out.", "With the Fermi level less than 0.35 eV above the valence-band top its energy is below zero, so it would form until it had pushed the Fermi level back.", "At a charge of −1, where it isn't stable, the last carriers may be the band's own, which only so small a cell holds near the defect. Only the nearest neighbours are listed, so longer bonds may be left out."], "on_the_method": {"known_error": "Twenty donors' levels were 0.15 eV from measured ones on average, but the seven deeper than 0.1 eV were 0.4 off and the worst 1.4; formation energies were 0.5 eV off for Schottky and Frenkel pairs, nearly all in halides, and a like calculation of neutral oxygen vacancies was 0.8 eV off."}}, "run_times": {"this_property": ["Our DFT code, r²SCAN single point, 2 runs (12 atoms): 13 s (48 k-points) and 18 s (120 k-points) on 4 vCPUs (AMD EPYC).", "Our DFT code, r²SCAN single point with band energies (12 atoms, 80 k-points, bands at 71 k-points): 13 s on 16 vCPUs (AMD EPYC).", "Our DFT code, r²SCAN single point with band energies (12 atoms, 80 k-points, bands at 15 k-points): 19 s on 4 vCPUs (AMD EPYC).", "Our DFT code, HSE06 single point with band energies (12 atoms, 60 k-points, bands at 2 k-points): 3.5 min on 16 vCPUs (Intel Xeon).", "Our DFT code, HSE06 single point (12 atoms, 60 k-points): 2.0 min on 16 vCPUs (Intel Xeon).", "Our DFT code, r²SCAN single point with band energies (12 atoms, 81 k-points, bands at 4 k-points): 17 s on 4 vCPUs (Intel Xeon).", "Our DFT code, r²SCAN DFPT Γ-point phonons, permittivity and Born charges with their ground state (12 atoms, 80 k-points, 240-point k-mesh for the density and further k-points of its own for the field's response): 2.9 min on 16 vCPUs (Intel Xeon).", "pydefect, finite-size charge corrections, 14 runs: 2 to 3 s each on 4 vCPUs (AMD EPYC), summing to 34 s.", "Its runs, timed or not, include those on the perfect crystal, and any on an element, but not those behind its hull of competing phases."]}}